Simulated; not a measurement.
{"film": "amorphous Si₃N₄", "guest": "La", "method": "Plane-wave PAW DFT in our DFT code, at Γ, in fixed periodic cells with one added atom of the guest. Many starts were proposed by a learned potential, and r²SCAN found every structure here, with a cutoff of 330 eV, coarse grids and a held total spin. Energies are single points at those structures, with a free spin and the program's search for lower electronic states, in r²SCAN, r²SCAN+rVV10 and PBEsol at 570 eV, and in HSE06 and DD-PBE0 at 510 eV. (The cutoffs are smooth, and the program's warnings quote their upper ends, 10% higher.) Another method may prefer another site, spin or path than r²SCAN's. DD-PBE0 is PBE0 with 1/ε∞ of exact exchange, here 0.24. A full shell with a wide gap was tested for a magnetic state only in r²SCAN. There is no spin–orbit coupling, and no thermal or zero-point term. A cell's highest filled and lowest empty Kohn–Sham levels are given where they lie at the guest, shifted for its images, which can put them outside the gap.", "cells": "The film is modelled by 6 periodic cells, with no surface, which were chosen from 32 for a low energy, a wide gap and few dangling bonds. First learned NEP potentials quenched them from the melt at a median rate of about 20 K/ps and a chosen density, with springs against gas molecules, and the learned PET-MAD-S 1.6 annealed those. r²SCAN, in an earlier build of our DFT code, then aged each by keeping whichever of over 100 local disturbances lowered it, and r²SCAN+rVV10 relaxed it to zero stress. This record uses 4 of them.", "check_against_measurements": "We found no measured energy of solution or charge level to check these against. Ten ions' bonds in silica, two silicate glasses and As₂Se₃ were a mean of 3.7% from those in X-ray absorption, and mostly too long, which missed our mark of 3%. The measured ions have compensating charges nearby, which these lack, and six are in a glass of another composition.", "known_errors": "Cells scatter by a median 0.14 eV, and in 10 trials another seed's first search moved the stablest energy by a mean of 0.15 eV (each about 6% of a typical one), and at worst by 0.65 eV. In cells four times as large, 9 energies at charge +1 moved by a mean of 0.02 eV (about 1%), 16 at +2 by 0.10 eV (2%), and 10 at higher charges by 0.25 eV (5%), and at worst by 0.53 eV. About a tenth of charged sites have a potential that is centred away from the guest, and can be further off. VASP's r²SCAN, at the same structures, differed from 21 energies of solution by a mean of 0.04 eV (1.5%). A search twice as hard found a site over 0.1 eV lower for 16 of 81 charges, and ended that much higher for 3. Real films have rarer and deeper sites, and other defects, than a few small cells do, and their density may differ.", "film_alone": {"atoms_in_a_cell": {"N": 64, "Si": 48}, "density_g_per_cm3": 3.08, "r²SCAN_permittivity_at_Γ_as_a_median_of_three_cells": {"static": 8.44, "optical": 4.11}, "gap_at_Γ_eV": {"r²SCAN": 3.44, "r²SCAN+rVV10": 3.4, "PBEsol": 2.91, "HSE06": 4.31, "DD-PBE0": 4.98}, "flaws_summed_over_these_cells": {"N with 4 bonds": 14, "N with 2 bonds": 8, "Si with 5 bonds": 6}}, "definitions": "An energy of solution is that of moving one atom from its own crystal (fcc La, relaxed in each semilocal method on a dense mesh), or from the vacuum, to the lowest site found in a cell. Any electrons go to or from the middle of that method's gap. A real contact sets another Fermi level, and each eV higher adds the charge × 1 eV, so a negative energy needn't mean that the metal dissolves. A charge is the whole cell's, and needn't be the guest's oxidation state. Its images are corrected by Kumagai and Oba's scheme. Charges from 0 to +3 were tried. A learned potential relaxed over 100 starts in a cell, in its voids and its bonds, and at each charge r²SCAN relaxed the lowest few and some others. The guest replaces no atom, so a slow reaction with the film could end lower. A charge has values only if r²SCAN leaves no loose electron, hole or spin in the film in at least half of the cells, though the film's own bonds may take up or give a pair of electrons. A level under 0 or over the gap lies in a band. Two of the film's atoms count as bonded up to 0.33 Å over their covalent radii's sum, unless both are Si, Ge, B or P and they share two or more N, O or C neighbours. A bond is listed as broken or made only if their distance also changes by over 0.5 Å, and a metal's contacts with metals, Si or Ge aren't listed.", "stablest_charge_at_mid-gap": {"r²SCAN": "+1", "r²SCAN+rVV10": "+1", "PBEsol": "+1", "HSE06": "+1", "DD-PBE0": "+1"}, "its_mean_energy_of_solution_eV": {"from_its_crystal": {"r²SCAN": -2.12, "r²SCAN+rVV10": -2.41, "PBEsol": -2.1}, "from_the_free_atom": {"r²SCAN": -6.04, "r²SCAN+rVV10": -6.63, "PBEsol": -6.84, "HSE06": -6.12, "DD-PBE0": -6.14}}, "references'_moments_μB": {"the_free_atom": {"r²SCAN": 3.0, "r²SCAN+rVV10": 3.0, "PBEsol": 1.0, "HSE06": 1.0, "DD-PBE0": 1.0}}, "mean_charge_levels_over_the_valence_edge_eV": {"r²SCAN": {"+3/+1": 0.94, "+1/0": 2.54}, "r²SCAN+rVV10": {"+3/+1": 0.94, "+1/0": 2.53}, "PBEsol": {"+3/+1": 0.78, "+1/0": 2.41}, "HSE06": {"+3/+1": 1.55, "+1/0": 3.25}, "DD-PBE0": {"+3/+1": 1.89, "+1/0": 3.59}}, "methods_agree_on": {"the_stablest_charge": true, "the_sign_from_its_crystal": true, "the_sign_from_the_free_atom": true}, "by_charge": {"0": {"mean_from_its_crystal_eV": {"r²SCAN": -1.29, "r²SCAN+rVV10": -1.58, "PBEsol": -1.15}, "mean_from_the_free_atom_eV": {"r²SCAN": -5.22, "r²SCAN+rVV10": -5.79, "PBEsol": -5.89, "HSE06": -5.03, "DD-PBE0": -5.05}, "r²SCAN_lowest_sites": {"cell 1": {"from_its_crystal_eV": -1.47, "film's_bonds_changed": {"broken": {"Si–N": 4}, "made": {"Si–N": 3}}, "neighbours_Å": "N 2.55, N 2.64, N 2.74, N 2.75, N 2.78, N 2.92, N 2.94, N 2.97", "guest's_Bader_charge_e": 1.85, "cell's_moment_μB": 1.0, "guest's_Hirshfeld_moment_μB": 0.34, "lowest_empty_level": {"over_the_film's_valence_edge_eV": 2.89, "share_on_the_guest": 0.41}, "atoms_within_3.6_Å_of_the_guest_xyz": "N 1.73 1.63 -0.93; N -1.37 2.01 -1.03; N 0.74 2.13 1.56; N 2.27 -1.35 0.77; N -1.51 -2.18 -0.84; N 0.86 -0.20 2.78; N -0.11 -2.42 1.65; N -0.10 0.69 -2.89; Si 1.39 -1.76 2.22; Si 1.52 1.19 -2.66; Si -0.43 -3.26 0.16; Si 1.43 2.99 0.20; Si -2.87 1.21 -1.24; N -3.43 -0.19 -0.41; Si 2.40 -2.39 -0.74; Si 1.74 1.32 2.75; Si -3.01 -1.83 0.04"}, "cell 2": {"from_its_crystal_eV": -0.52, "film's_bonds_changed": {"broken": {"Si–N": 8}, "made": {"Si–N": 6, "Si–Si": 1}}, "neighbours_Å": "N 2.33, N 2.37, N 2.40, N 2.74, N 2.93, N 3.34", "guest's_Bader_charge_e": 2.0, "cell's_moment_μB": 1.0, "guest's_Hirshfeld_moment_μB": 0.17, "highest_filled_level": {"over_the_film's_valence_edge_eV": 0.88, "share_on_the_guest": 0.1}, "lowest_empty_level": {"over_the_film's_valence_edge_eV": 2.9, "share_on_the_guest": 0.19}, "atoms_within_3.6_Å_of_the_guest_xyz": "N -0.34 2.16 0.81; N -2.18 -0.58 0.72; N 1.63 -1.29 -1.19; N -0.20 -1.07 2.52; N -1.48 -2.14 -1.34; Si 2.42 -1.72 0.22; Si -1.92 -0.94 2.33; Si -2.78 -1.67 -0.32; N 1.41 0.97 -2.86; Si -2.01 2.51 0.97; Si 2.28 -0.52 -2.50; N 2.67 2.09 -0.67; Si 0.37 0.14 3.53"}, "cell 3": {"from_its_crystal_eV": -1.75, "film's_bonds_changed": {"broken": {"Si–N": 1}, "made": {"Si–Si": 1}}, "neighbours_Å": "N 2.50, N 2.56, N 2.69, N 2.75, N 2.83, N 2.84, Si 2.98, N 3.03, N 3.10", "guest's_Bader_charge_e": 1.89, "cell's_moment_μB": 1.0, "guest's_Hirshfeld_moment_μB": 0.3, "highest_filled_level": {"over_the_film's_valence_edge_eV": 2.02, "share_on_the_guest": 0.24}, "atoms_within_3.6_Å_of_the_guest_xyz": "N 1.28 -1.71 1.28; N -0.75 -0.75 -2.32; N -1.00 -0.60 2.43; N -2.31 -1.47 -0.20; N -1.19 1.53 -2.05; N 1.63 1.13 -2.04; Si 0.12 1.02 2.80; N 0.65 2.95 0.23; Si 0.00 -1.99 2.33; Si 0.22 0.73 -2.99; N 2.96 0.91 0.15; Si 2.12 2.26 0.93; Si -2.15 0.19 -2.62; N -3.16 0.61 1.14; N 1.83 1.56 2.47; N 1.33 -2.49 -2.06; N -1.02 2.27 2.47; Si -0.25 -2.37 -2.59; Si 3.15 0.50 -1.52; Si -0.82 3.28 1.13; Si -1.87 -3.04 -0.23; Si -3.56 -0.39 -0.24"}, "cell 4": {"from_its_crystal_eV": -1.42, "film's_bonds_changed": {"broken": {"Si–N": 3}, "made": {"Si–N": 1, "Si–Si": 1}}, "neighbours_Å": "N 2.37, N 2.47, N 2.64, N 2.75, N 2.88, N 2.91, N 2.93, N 3.16, N 3.34", "guest's_Bader_charge_e": 2.02, "cell's_moment_μB": 1.0, "atoms_within_3.6_Å_of_the_guest_xyz": "N 0.97 -0.85 1.99; N -1.12 2.04 -0.83; N 1.23 1.55 -1.74; N -0.43 2.03 1.80; N -2.69 0.76 0.71; N 2.16 -1.93 -0.24; N -0.20 -2.44 -1.62; Si -1.76 2.29 0.66; Si 1.49 -2.30 1.31; N 2.68 1.59 0.52; Si -0.32 2.32 -2.23; Si 1.47 -2.39 -1.77; N -2.15 -0.93 -2.39; Si 1.95 2.72 -0.58; N -2.42 -2.46 -0.08; Si -0.93 -3.34 -0.32; Si 2.28 0.45 -2.63; N 0.09 -3.34 1.09; N 1.66 -1.17 -2.92"}}}, "+1": {"mean_from_its_crystal_eV": {"r²SCAN": -2.12, "r²SCAN+rVV10": -2.41, "PBEsol": -2.1}, "mean_from_the_free_atom_eV": {"r²SCAN": -6.04, "r²SCAN+rVV10": -6.63, "PBEsol": -6.84, "HSE06": -6.12, "DD-PBE0": -6.14}, "r²SCAN_lowest_sites": {"cell 1": {"from_its_crystal_eV": -2.16, "charge_correction_in_that_eV": 0.35, "film's_bonds_changed": {"broken": {"Si–N": 4}, "made": {"Si–N": 3}}, "neighbours_Å": "N 2.50, N 2.59, N 2.66, N 2.70, N 2.86, N 3.01, N 3.05, N 3.13, N 3.22, N 3.33", "guest's_Bader_charge_e": 2.06, "cell's_moment_μB": 0, "lowest_empty_level": {"over_the_film's_valence_edge_eV": 2.41, "share_on_the_guest": 0.86}, "atoms_within_3.6_Å_of_the_guest_xyz": "N -1.01 1.64 -1.60; N 1.25 1.83 1.34; N -1.22 2.25 0.74; N 2.08 1.26 -1.18; N 1.30 -0.56 2.49; N -1.09 -2.55 -1.19; N 0.30 -2.73 1.32; N -2.98 -0.55 -0.78; Si -0.33 2.28 2.12; Si -2.52 0.85 -1.70; N 2.69 -1.73 0.36; Si 1.87 2.65 -0.06; N 0.29 0.29 -3.25; Si -0.88 3.10 -0.68; N -2.33 -1.92 1.39; Si 1.82 -2.11 1.86; Si -2.58 -2.20 -0.31; Si 2.20 0.94 2.48; N -0.81 1.03 3.27; Si 1.85 0.87 -2.91; Si 0.02 -3.56 -0.18"}, "cell 2": {"from_its_crystal_eV": -1.44, "charge_correction_in_that_eV": 0.27, "film's_bonds_changed": {"broken": {"Si–N": 8}, "made": {"Si–N": 7, "Si–Si": 1}}, "neighbours_Å": "N 2.41, N 2.45, N 2.59, N 2.65, N 2.65, N 2.98, N 3.29", "guest's_Bader_charge_e": 2.13, "cell's_moment_μB": 0, "atoms_within_3.6_Å_of_the_guest_xyz": "N 0.34 -1.32 -1.99; N -1.36 -0.85 1.85; N -1.62 2.02 0.12; N 2.62 -0.27 -0.21; N 0.61 1.07 2.35; N 1.39 2.27 -1.35; Si -0.91 0.39 2.92; Si 2.77 1.07 -1.21; N -3.29 -0.19 -0.14; Si 0.99 -0.35 -3.20; Si -3.05 -0.68 1.53; Si 0.61 -2.94 -1.81; N 2.00 -1.62 2.40"}, "cell 3": {"from_its_crystal_eV": -2.65, "charge_correction_in_that_eV": 0.31, "film's_bonds_changed": {"broken": {"Si–N": 1}, "made": {"Si–Si": 1}}, "neighbours_Å": "N 2.47, N 2.48, N 2.69, N 2.73, N 2.75, N 2.77, N 3.04, N 3.04, Si 3.19, N 3.26", "guest's_Bader_charge_e": 2.04, "cell's_moment_μB": 0, "lowest_empty_level": {"over_the_film's_valence_edge_eV": 2.75, "share_on_the_guest": 0.6}, "atoms_within_3.6_Å_of_the_guest_xyz": "N -0.83 -0.72 -2.21; N 1.22 -1.68 1.34; N -0.96 -0.45 2.48; N 1.55 1.16 -1.93; N -2.36 -1.42 -0.08; N -1.27 1.55 -1.91; Si 0.13 0.78 -2.89; N 2.88 0.94 0.22; N 0.55 2.98 0.30; Si -0.04 -1.94 2.40; Si 2.00 2.28 0.99; Si -0.02 1.06 3.04; N 1.60 1.43 2.45; N 1.25 -2.45 -1.96; Si -2.24 0.22 -2.52; Si 3.08 0.53 -1.44; Si -0.34 -2.35 -2.50; N -3.24 0.67 1.23; Si -1.96 -3.00 -0.14; N -1.09 2.28 2.54"}, "cell 4": {"from_its_crystal_eV": -2.21, "charge_correction_in_that_eV": 0.38, "film's_bonds_changed": {"broken": {"Si–N": 2}, "made": {"Si–N": 2, "Si–Si": 1}}, "neighbours_Å": "N 2.28, N 2.58, N 2.71, N 2.85, N 2.88, N 3.02, N 3.03, N 3.10", "guest's_Bader_charge_e": 2.05, "cell's_moment_μB": 0, "lowest_empty_level": {"over_the_film's_valence_edge_eV": 2.38, "share_on_the_guest": 0.83}, "atoms_within_3.6_Å_of_the_guest_xyz": "N 0.91 -0.86 1.90; N 1.11 1.51 -1.77; N -0.48 2.07 1.70; N 2.11 -1.88 -0.34; N -2.69 0.84 0.59; Si 1.45 -2.32 1.21; N -0.25 -2.48 -1.71; N -1.18 2.64 -0.91; Si -1.83 2.38 0.63; N 2.62 1.61 0.42; Si -0.41 2.24 -2.41; Si 1.41 -2.39 -1.86; N -2.19 -0.93 -2.45; Si 1.91 2.75 -0.68; N -2.43 -2.50 -0.16; Si 2.21 0.44 -2.70; N 0.07 -3.38 0.99; Si -0.95 -3.40 -0.42; Si -0.83 1.28 3.23"}}}, "+3": {"mean_from_its_crystal_eV": {"r²SCAN": -0.56, "r²SCAN+rVV10": -0.89, "PBEsol": -0.75}, "mean_from_the_free_atom_eV": {"r²SCAN": -4.49, "r²SCAN+rVV10": -5.1, "PBEsol": -5.5, "HSE06": -4.92, "DD-PBE0": -4.94}, "r²SCAN_lowest_sites": {"cell 1": {"from_its_crystal_eV": -0.45, "charge_correction_in_that_eV": 1.94, "film's_bonds_changed": {"broken": {"Si–N": 2}, "made": {"Si–N": 2}}, "neighbours_Å": "N 2.54, N 2.58, N 2.59, N 2.83, N 2.87, N 2.89, N 2.91, N 3.03, N 3.26", "guest's_Bader_charge_e": 2.12, "cell's_moment_μB": 0, "lowest_empty_level": {"over_the_film's_valence_edge_eV": 1.47, "share_on_the_guest": 0.84}, "atoms_within_3.6_Å_of_the_guest_xyz": "N -1.17 1.88 -1.23; N 0.73 2.03 1.41; N 1.85 1.50 -1.01; N -1.31 -2.31 -0.99; N 1.03 -0.33 2.66; N 2.43 -1.47 0.54; N 0.07 -2.49 1.50; N 0.05 0.49 -2.99; Si 1.59 -1.89 2.06; Si -2.70 1.11 -1.39; N -3.20 -0.31 -0.57; Si 1.57 2.88 0.11; Si -0.20 -3.34 0.01; Si 1.63 1.11 -2.75; Si 1.83 1.21 2.59; Si -2.81 -1.97 -0.09; N -2.59 -1.71 1.61; Si -0.82 2.46 2.34"}, "cell 2": {"from_its_crystal_eV": -0.17, "charge_correction_in_that_eV": 1.7, "film's_bonds_changed": {"broken": {"Si–N": 4}, "made": {"Si–N": 4}}, "neighbours_Å": "N 2.30, N 2.38, N 2.45, N 2.55, N 2.83, N 2.88, N 3.01, N 3.14", "guest's_Bader_charge_e": 2.1, "cell's_moment_μB": 0, "atoms_within_3.6_Å_of_the_guest_xyz": "N -0.17 -2.22 -0.57; N -1.38 1.27 -1.46; N 1.71 1.73 -0.32; N -1.77 1.42 1.16; N -1.37 -1.12 2.21; N 2.21 -1.74 0.63; N 0.24 0.44 2.97; Si -1.50 0.58 2.59; Si 2.49 0.98 -1.60; Si -2.54 1.79 -0.39; N 1.38 0.48 -2.78; Si 1.26 -3.01 -0.35; Si 1.01 3.30 -0.13; Si -1.41 -2.88 -1.46; N 3.22 -0.59 -1.47"}, "cell 3": {"from_its_crystal_eV": -0.73, "charge_correction_in_that_eV": 2.13, "film's_bonds_changed": "none", "neighbours_Å": "N 2.26, N 2.57, N 2.64, N 2.78, N 2.79, N 2.95, N 3.07, N 3.12, Si 3.12, N 3.29", "guest's_Bader_charge_e": 2.03, "cell's_moment_μB": 0, "lowest_empty_level": {"over_the_film's_valence_edge_eV": 1.74, "share_on_the_guest": 0.43}, "atoms_within_3.6_Å_of_the_guest_xyz": "N 1.02 -1.62 1.21; N -1.01 -0.47 -2.31; N -1.14 -0.34 2.36; N 1.43 1.25 -2.03; N -2.47 -1.29 -0.22; Si -0.26 -1.86 2.27; N 2.76 1.05 0.06; Si 0.15 0.69 -2.93; N 1.38 1.53 2.27; N 0.42 3.09 0.08; Si 1.85 2.38 0.80; Si -0.25 1.19 2.93; N 1.05 -2.28 -2.12; Si 3.01 0.63 -1.59; Si -0.54 -2.17 -2.66; N -1.27 2.39 2.32; Si -2.13 -2.88 -0.30"}, "cell 4": {"from_its_crystal_eV": -0.9, "charge_correction_in_that_eV": 1.94, "film's_bonds_changed": {"broken": {"Si–N": 1}, "made": {"Si–N": 2}}, "neighbours_Å": "N 2.27, N 2.56, N 2.75, N 2.76, N 2.89, N 3.07, N 3.12, N 3.15", "guest's_Bader_charge_e": 2.06, "cell's_moment_μB": 0, "lowest_empty_level": {"over_the_film's_valence_edge_eV": 1.78, "share_on_the_guest": 0.81}, "atoms_within_3.6_Å_of_the_guest_xyz": "N 0.92 -0.81 1.90; N 1.05 1.55 -1.75; N -0.56 2.08 1.70; N 2.00 -1.88 -0.34; N -2.74 0.74 0.58; Si 1.38 -2.31 1.23; N -1.30 2.65 -0.85; Si -1.95 2.29 0.66; N 2.62 1.64 0.42; N -0.36 -2.62 -1.71; Si -0.50 2.25 -2.37; Si 1.30 -2.43 -1.85; Si 1.88 2.77 -0.68; Si 2.13 0.44 -2.67; N -2.24 -0.96 -2.44; N 1.47 -1.16 -2.96; N -0.01 -3.36 1.01; Si -0.87 1.25 3.24"}}}}, "charges_with_no_value": {"+2": "In r²SCAN much of the spin lies in the film, away from the guest, in most or all of the cells."}, "doubts": ["Some of these results are doubtful; see the notes after them."], "notes_on_the_results": {"doubts": ["At charge 0 in cell 1, the guest binds to or undoes a flaw of the cell's own (N with 2 bonds, N with 4 bonds), which may hold some of the charge, and may be rarer in a real film.", "At charge 0 in cell 2, the guest binds to or undoes a flaw of the cell's own (N with 2 bonds, N with 4 bonds, Si with 5 bonds), which may hold some of the charge, and may be rarer in a real film.", "At charge 0 in cell 3, the guest binds to or undoes a flaw of the cell's own (N with 2 bonds, N with 4 bonds), which may hold some of the charge, and may be rarer in a real film.", "At charge 0 in cell 4, in r²SCAN, r²SCAN+rVV10, PBEsol, HSE06 and DD-PBE0, much of the spin lies in the film, away from the guest.", "At charge 0 in cell 4, the guest binds to or undoes a flaw of the cell's own (N with 2 bonds, N with 4 bonds, Si with 5 bonds), which may hold some of the charge, and may be rarer in a real film.", "At charge +1 in cell 1, the guest binds to or undoes a flaw of the cell's own (N with 2 bonds, N with 4 bonds), which may hold some of the charge, and may be rarer in a real film.", "At charge +1 in cell 2, the guest binds to or undoes a flaw of the cell's own (N with 4 bonds, Si with 5 bonds), which may hold some of the charge, and may be rarer in a real film.", "At charge +1 in cell 3, the guest binds to or undoes a flaw of the cell's own (N with 2 bonds, N with 4 bonds), which may hold some of the charge, and may be rarer in a real film.", "At charge +1 in cell 4, the guest binds to or undoes a flaw of the cell's own (N with 2 bonds, N with 4 bonds), which may hold some of the charge, and may be rarer in a real film.", "At charge +3 in cell 1, the guest binds to or undoes a flaw of the cell's own (N with 2 bonds, N with 4 bonds, Si with 5 bonds), which may hold some of the charge, and may be rarer in a real film.", "At charge +3 in cell 3, the guest binds to or undoes a flaw of the cell's own (N with 2 bonds, N with 4 bonds), which may hold some of the charge, and may be rarer in a real film.", "At charge +3 in cell 4, the guest binds to or undoes a flaw of the cell's own (N with 2 bonds), which may hold some of the charge, and may be rarer in a real film."]}, "run_times": ["the guest's starting places, by geometry alone, 4 runs: 8 to 9 s each on 4 vCPUs (AMD EPYC).", "relaxations with a learned potential, and not DFT, 32 runs (113 atoms): 6 to 32 s each on one shared H100.", "relaxations at each charge, in r²SCAN at the searches' cutoff, in our DFT code, 4 runs (113 atoms): 76 to 109 s each on one H200.", "single points in r²SCAN, then r²SCAN+rVV10, then PBEsol, with the search for lower states, in our DFT code, 16 runs (112 to 113 atoms): 47 to 537 s each on 8 vCPUs (AMD EPYC, Intel Xeon).", "single points in HSE06, then DD-PBE0, with the search for lower states, in our DFT code, 10 runs (112 to 113 atoms): 12 to 22 s each on one H200.", "relaxations at each charge, in r²SCAN at the searches' cutoff, in our DFT code, 2 runs (113 atoms): 336 to 1,400 s each on 4 vCPUs (AMD EPYC, Intel Xeon).", "single points in HSE06, then DD-PBE0, with the search for lower states, in our DFT code, 3 runs (113 atoms): 14 to 25 s each on one H100.", "relaxations of the film with the guest taken out, in r²SCAN at the searches' cutoff, in our DFT code, 4 runs (112 atoms): 113 to 442 s each on 4 vCPUs (AMD EPYC, Intel Xeon).", "single points in r²SCAN, with the search for lower states, in our DFT code, 3 runs (112 atoms): 81 to 256 s each on 8 vCPUs (AMD EPYC, Intel Xeon).", "single points in HSE06, then DD-PBE0, with the search for lower states, in our DFT code, 3 runs (113 atoms): 133 to 1,910 s each on 16 vCPUs (AMD EPYC, Intel Xeon, Intel Xeon 6975P-C).", "the free atom in r²SCAN, in our DFT code (1 atoms): 119 s on 8 vCPUs (AMD EPYC).", "the free atom in r²SCAN+rVV10, in our DFT code (1 atoms): 150 s on 8 vCPUs (AMD EPYC).", "the free atom in PBEsol, in our DFT code (1 atoms): 238 s on 8 vCPUs (AMD EPYC).", "the free atom in HSE06, in our DFT code (1 atoms): 66 s on 8 vCPUs (AMD EPYC).", "the free atom in DD-PBE0, in our DFT code (1 atoms): 102 s on 8 vCPUs (AMD EPYC).", "the guest's own crystal, relaxed in r²SCAN, in our DFT code (1 atoms): 37 s on 8 vCPUs (AMD EPYC).", "the guest's own crystal, relaxed in r²SCAN+rVV10, in our DFT code (1 atoms): 22 s on 8 vCPUs (AMD EPYC).", "the guest's own crystal, relaxed in PBEsol, in our DFT code (1 atoms): 11 s on 8 vCPUs (AMD EPYC)."]}